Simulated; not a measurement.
{"formula": "Ca2Pd5Zn12", "space_group": "R-3m", "property": "electric field gradients and quadrupole couplings", "method": {"name": "r²SCAN", "program": "our DFT code", "known_error": "In our tests on 74 crystals, 83 quadrupole couplings of various elements lay typically 10% from the measured ones, and within 25% four times in five, though small ones can be far off."}, "notes": ["The gradients are for atoms at rest. Vzz is the tensor's principal value of largest size. A coupling is the size of eQVzz/h, for the isotope's tabulated quadrupole moment Q (Stone, IAEA, INDC(NDS)-0833, 2021). A site's number counts its element's sites in the structure's order."], "caution": "Some of these results are doubtful; see the notes after them.", "structure": {"cell": {"a": 9.072, "c": 13.028}, "sites": [["Ca", "6c", 0, 0, 0.3314], ["Pd", "6c", 0, 0, 0.1031], ["Pd", "9d", 0.5, 0, 0.5], ["Zn", "18f", 0.2869, 0, 0], ["Zn", "18h", 0.1651, 0.8349, 0.1801]], "relaxed_in": "r²SCAN", "starting_structure": "a calculated one from the Alexandria database"}, "values": {"sites": {"Ca": {"Vzz_1e21_V_per_m2": 0.18, "asymmetry": 0.0, "isotope": "43Ca", "quadrupole_coupling_size_MHz": 0.182, "highest_NQR_line_MHz": 0.039}, "Pd1": {"Vzz_1e21_V_per_m2": 4.02, "asymmetry": 0.0, "isotope": "105Pd", "quadrupole_coupling_size_MHz": 64.2, "highest_NQR_line_MHz": 19.3}, "Pd2": {"Vzz_1e21_V_per_m2": -4.3, "asymmetry": 0.3, "isotope": "105Pd", "quadrupole_coupling_size_MHz": 68.6, "highest_NQR_line_MHz": 20.2}, "Zn1": {"Vzz_1e21_V_per_m2": -5.73, "asymmetry": 0.17, "Vzz_axis": "at 12° to its shortest bond (to Pd)", "isotope": "67Zn", "quadrupole_coupling_size_MHz": 16.9, "highest_NQR_line_MHz": 5.04}, "Zn2": {"Vzz_1e21_V_per_m2": -3.42, "asymmetry": 0.68, "Vzz_axis": "at right angles to c", "isotope": "67Zn", "quadrupole_coupling_size_MHz": 10.1, "highest_NQR_line_MHz": 2.81}}}, "ground_state": {"method": "r²SCAN", "program": "our DFT code", "energy_above_hull_meV_per_atom": 66, "magnetic_order": "none"}, "notes_on_the_results": {"notes": ["The gradient at Pd1 and Pd2 is what is left of large parts that cancel. In our repeats of gradients over 0.3 × 10²¹ V/m² that passed our other checks, our DFT code's and VASP's sizes differed by over a quarter at 3 of 36 sites of Pd and 12 of 55 of Pt.", "At Ca, Pd1 and Pd2, a coarser mesh of k-points may change the gradient by up to a quarter, or by 0.04 × 10²¹ V/m² where it is small."]}, "run_times": {"this_property": ["Our DFT code, r²SCAN single point with electric field gradients, 2 runs (19 atoms): 27 s (720 k-points) and 29 s (400 k-points) on 16 vCPUs (Intel Xeon)."]}}